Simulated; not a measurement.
{"formula": "La2Ni3RhGa4", "space_group": "P-4m2", "property": "Bader charges", "method": {"name": "r²SCAN, with Bader's analysis of the density", "program": "our DFT code", "known_error": "In our tests on over 100 crystals, our DFT code's and VASP's mean charges of an element differed by 0.01 e in the median, and by about 0.3 e at most, in perchlorates, where our DFT code's match a calculation with all the electrons."}, "notes": ["Sites are numbered by element in the order of the structure's list, and are given only where an element's atoms differ by 0.05 e or more.", "A Bader charge is not an oxidation state: in a salt it's usually smaller, and in an alloy it also counts how the atoms share the space.", "Our own script averages the atoms' charges, and gives any maximum of the density on a bond between two like atoms of a non-metal or metalloid to those atoms.", "Electrons between the atoms, as in an electride, count as an atom's unless the density has a maximum there."], "structure": {"cell": {"a": 4.206, "c": 9.955}, "sites": [["La", "2g", 0, 0.5, 0.2512], ["Ni", "1a", 0, 0, 0], ["Ni", "2g", 0, 0.5, 0.6268], ["Rh", "1b", 0.5, 0.5, 0], ["Ga", "1c", 0.5, 0.5, 0.5], ["Ga", "1d", 0, 0, 0.5], ["Ga", "2g", 0, 0.5, 0.8712]], "relaxed_in": "r²SCAN", "starting_structure": "a calculated one from the Alexandria database"}, "values": {"mean_charges_e": {"La": 1.53, "Ni": -0.63, "Rh": -0.88, "Ga": -0.07}, "charges_of_unlike_sites_e": {"Ni1": -0.4, "Ni2": -0.74, "Ga1": -0.1, "Ga2": -0.1, "Ga3": -0.05}, "mean_basin_volumes_Å3": {"La": 21.0, "Ni": 16.3, "Rh": 20.2, "Ga": 16.2}}, "ground_state": {"method": "r²SCAN", "program": "our DFT code", "energy_above_hull_meV_per_atom": 13, "magnetic_order": "none"}, "run_times": {"this_property": ["Our DFT code, r²SCAN single point with Bader charges (10 atoms, 486 k-points): 57 s on 4 vCPUs (AMD EPYC)."]}}